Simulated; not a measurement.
{"step": "CH3CNHCH2* → CH3CNHCH* + H*", "face": "CoSi₂(110)", "about": "Part of a network of reactions for the thermal atomic layer deposition of CoSi2 on itself. The slab was cut from the crystal at rev-vdW-DF2's lattice (a = 5.349 Å), and is 7.6 Å thick, with its lowest 60% of atoms held and Co and Si outermost. In rev-vdW-DF2 its surface energy is 16% above that of the lowest face that was tried, (111), at chemical potentials midway between those of the film's equilibria with its two neighbouring solids. In rev-vdW-DF2's tests of this slab with Cl, CO and an adatom, a finer k-mesh than the energies' moved an energy of adsorption by up to 0.03 eV (1.8%), a wider cell (where the site was the same) by 0.02 eV (1.3%), and more held layers by 0.03 eV (1.8%), where the percentages are of those energies' mean size.", "method": "Plane-wave PAW DFT in our DFT code. rev-vdW-DF2 made the structures and vibrations, from starts that learned potentials proposed, and r²SCAN+rVV10, optB88-vdW and RPBE are single points on those structures. optB88-vdW is close kin to rev-vdW-DF2, so their agreement shows little, and RPBE has no dispersion, so it binds large fragments too weakly. A star marks what is adsorbed. Each fragment is alone in its cell on a clean face, where a film that grows is crowded and rough. Energies are electronic, with no zero-point energy unless they say so. The slab is Co30Si60, with its lowest 54 atoms held, in a cell of 1.21 nm² by 25 Å, with a dipole correction. Its k-mesh is 2×2 shifted for structures and 3×3 shifted for energies, which are extrapolated from a Gaussian smearing of 0.2 eV. Each energy had a search for lower electronic states. rev-vdW-DF2's also tested for a magnet, and the other methods have spin only where it found one. Wavenumbers are with the slab held still, so by the reduced mass the stretch of a bond to one of its atoms is too low, by up to about half where that atom is much the lighter. Reactants and products are each at their lowest found, and apart, from runs that aren't among those timed here. Atoms count as bonded within 1.22 times the sum of their covalent radii plus 0.1 Å, and hollows of different stacking aren't told apart.", "search": "The learned potential PET-MAD began 18 scans and 40 guesses with the bonds half made, and refined the lowest, which it also tried at 24 other places. Another learned potential climbed from 32 copies of the lowest tops. DFT tried 4 of the lowest paths, and a lower one may exist. Moves between sites and conformers are taken to be faster than the step. One calculator jumped between all these structures, which is the likely cause of any warning on its trajectory's energy.", "known_errors": ["Against 15 barriers of small molecules on Ru, Rh, Ir and NiAl, derived from measurements (three are those of functionals that match molecular beams, one of them RPBE), the mean absolute error was 0.41 eV (46% of the mean size) in rev-vdW-DF2, 0.50 (55%) in r²SCAN+rVV10, 0.35 (39%) in optB88-vdW and 0.16 (18%) in RPBE. On average rev-vdW-DF2 put the 7 from the gas 0.56 eV (77%) too low, the 5 splittings on the surface 0.29 eV (31%) too low and the 3 recombinations 0.28 eV (22%) too high. In rev-vdW-DF2, 29 differences between them of over 0.2 eV (0.87 on average) were 58% off, and 86% had the right sign. So rev-vdW-DF2 missed our pass mark (0.2 eV and 25%, with differences under 50% off and 85% right in sign). RPBE met it. Trends between faces are barely tested. No measured case had a halogen, a precursor or a large ligand, or was on Mo or a silicide.", "A random 162 steps were searched again on PET-MAD alone, about three times as hard and from another seed. In rev-vdW-DF2 its top was over 0.1 eV lower (about 14% of a typical barrier) in 24, and that much higher in 11. Only 10 of the lower ones were converged saddles that lead to the products, and those were at most 0.5 eV lower.", "As a test of the program alone, VASP made r²SCAN+rVV10 single points on the same structures for 1099 steps of smaller fragments without spin. Its barriers differed from our DFT code's by a mean 0.004 eV (0.6% of their mean size), and by at most 0.03."], "outcome": "The top is a saddle that was converged on DFT's forces, with a negative curvature along its mode. DFT relaxations from its two sides gave the structures before and after it. Those could stop at 0.05 eV/Å, so either may be a shelf and no true minimum.", "top_above_the_reactants_eV": {"rev-vdW-DF2": 0.72, "r²SCAN+rVV10": 0.87, "optB88-vdW": 0.77, "RPBE": 0.74, "range": "0.15 eV, 19% of their mean size (0.15 eV without RPBE)"}, "reaction_energy_eV": {"rev-vdW-DF2": 0.19, "r²SCAN+rVV10": 0.08, "optB88-vdW": 0.25, "RPBE": 0.27, "range": "0.19 eV, 96% of their mean size (0.17 eV without RPBE)", "signs": "agree"}, "rates": {"about": "By transition-state theory, at kT/h over the highest in free energy of the top and the two sides, with no tunnelling, diffusion or count of equivalent paths. Where two fragments meet, a constant is per site, and is to be multiplied by both coverages. The adsorbate's atoms vibrate harmonically on a rigid slab, with imaginary modes and those under 50 cm⁻¹ raised to that, which understates the entropy of what is loosely bound.", "°C": [200, 300, 400], "forward": {"rev-vdW-DF2_zero_point_change_to_the_top_eV": -0.18, "rev-vdW-DF2_prefactor_over_the_top_at_300_°C_per_s": "2.2e+13", "log10_rate_constant_per_s": {"rev-vdW-DF2": [7.4, 8.6, 9.4], "r²SCAN+rVV10": [5.9, 7.3, 8.3], "optB88-vdW": [7.0, 8.2, 9.0], "RPBE": [7.3, 8.4, 9.2], "range": [1.5, 1.3, 1.1], "range_without_RPBE": [1.5, 1.3, 1.1]}}, "backward": {"rev-vdW-DF2_zero_point_change_to_the_top_eV": -0.05, "rev-vdW-DF2_prefactor_over_the_top_at_300_°C_per_s": "1.8e+13", "log10_rate_constant_per_s": {"rev-vdW-DF2": [8.1, 9.1, 9.8], "r²SCAN+rVV10": [5.4, 6.8, 7.8], "optB88-vdW": [8.2, 9.2, 9.8], "RPBE": [8.7, 9.6, 10.2], "range": [3.3, 2.8, 2.4], "range_without_RPBE": [2.8, 2.4, 2.0]}}}, "in_rev-vdW-DF2": {"apart": {"CH3CNHCH2*": "C to 1 Si; N to 1 Co; C to 1 Co and 1 Si", "CH3CNHCH*": "C to 1 Co and 1 Si (×2); N to 1 Co", "H*": "H to 1 Co and 1 Si"}, "along_the_path": {"before": {"eV_against_the_top_on_the_structures_mesh": -0.27, "parting_C1–H3_Å": 1.16, "bonded": "C to 1 Co and 1 Si; H to 1 Co; C to 2 Si"}, "top": {"eV_against_the_top_on_the_structures_mesh": 0.0, "parting_C1–H3_Å": 1.66, "bonded": "C to 1 Co and 1 Si; H to 1 Co; C to 2 Si"}, "after": {"eV_against_the_top_on_the_structures_mesh": -0.32, "parting_C1–H3_Å": 2.62, "bonded": "C to 1 Co and 1 Si; H to 1 Co and 1 Si; C to 2 Si"}}, "at_the_top": {"bonds_to_the_slab_Å": {"C1–Co(s)": [1.94], "C1–Si(s)": [2.22], "H3–Co(s)": [1.51], "C6–Si(s)": [1.94, 2.05]}, "own_bonds_Å": {"C1–N4": 1.36, "N4–C6": 1.43, "C6–C7": 1.52}, "bader_charge_e": -1.27, "bader_charges_e": {"C1": 0.1, "N4": -1.09, "C6": -0.69, "C7": 0.02}, "work_function_eV": {"clean": 5.09, "with_it": 4.31}, "d_band_centre_of_the_bonded_atoms_when_clean_eV": -1.17, "largest_move_of_a_slab_atom_Å": 0.15, "wavenumbers_cm-1": "694i 115 160 188 230 266 299 395 415 472 519 568 653 882 892 1011 1047 1090 1217 1303 1349 1417 1424 1439 1875 2902 2961 2981 3007 3382", "structure_Å": "C1 0.00 0.00 1.61; H2 -0.43 0.65 2.40; H3 -1.22 -1.13 1.61; N4 1.20 -0.50 2.02; H5 1.60 -0.12 2.88; C6 1.91 -1.58 1.41; C7 2.43 -2.53 2.49; H8 3.11 -1.99 3.19; H9 1.60 -2.96 3.07; H10 3.01 -3.35 2.05; Co(s) -1.00 -0.79 0.15; Si(s) -0.31 1.49 0.00; Si(s) 0.85 -2.24 -0.06; Si(s) 3.37 -1.17 0.03"}}, "run_times": ["a search for a fragment's poses with the learned potential PET-MAD (100 atoms): 865 s on 16 vCPUs (AMD EPYC).", "a search for a step's saddles with the learned potential PET-MAD (100 atoms): 1,020 s on 16 vCPUs (Intel Xeon).", "rev-vdW-DF2 search for a saddle and its ends in our DFT code, with the learned potential PET-MAD choosing the steps, 2 runs (100 atoms): 920 to 1,948 s each on 16 vCPUs (Intel Xeon).", "rev-vdW-DF2 relaxation of a slab in our DFT code (90 atoms): 25 s on 16 vCPUs (AMD EPYC).", "rev-vdW-DF2 single point on a slab in our DFT code, with a search for lower electronic states, 3 runs (90 to 100 atoms): 59 to 470 s each on 16 vCPUs (AMD EPYC, Intel Xeon).", "r²SCAN+rVV10 single point on a slab in our DFT code, with a search for lower electronic states, 2 runs (90 to 100 atoms): 132 to 158 s each on 16 vCPUs (AMD EPYC).", "optB88-vdW single point on a slab in our DFT code, with a search for lower electronic states, 2 runs (90 to 100 atoms): 107 to 154 s each on 16 vCPUs (Intel Xeon).", "RPBE single point on a slab in our DFT code, with a search for lower electronic states, 2 runs (90 to 100 atoms): 38 to 78 s each on 16 vCPUs (AMD EPYC, Intel Xeon).", "searches for saddles and their ends with a learned potential, and not DFT (100 atoms): 18 s on one shared H100.", "rev-vdW-DF2 force constants of an adsorbate by finite differences in our DFT code, 2 runs (100 atoms): 571 to 1,056 s each on 16 vCPUs (Intel Xeon)."]}